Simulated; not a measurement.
{"formula": "CoO", "space_group": "Fm-3m", "property": "relaxed structure and ground state", "method": {"name": "vdW-DF2", "program": "VASP 6.6.1", "in_general": "The crystal is relaxed with density functional theory in VASP, a plane-wave PAW code, using vdW-DF2, a nonlocal van der Waals functional, with spin. DFT starts from a learned potential's guess (PET-MAD or PET-OMat) where that lies near the starting structure, and from the starting structure too where the guess goes far. A few collinear magnetic orders are tried wherever a moment survives, and the relaxation keeps the starting symmetry unless such an order lowers it. All this is at 0 K, for perfectly ordered crystals, without zero-point energy, spin–orbit coupling or a Hubbard U. VASP gives the energies, forces and stresses, and our own optimiser moves the atoms and the cell, with the stress corrected for the finite cutoff.", "caveats": ["This functional's exchange is a GGA's, which makes a magnetic insulator's gap far too narrow, or closes it. In our test rev-vdW-DF2 gave NiCl₂ 1.0 eV, where HSE06 gave 4.2."]}, "notes": ["This functional's exchange is a GGA's, which makes a magnetic insulator's gap far too narrow, or closes it. In our test rev-vdW-DF2 gave NiCl₂ 1.0 eV, where HSE06 gave 4.2."], "caution": "Some of these results are doubtful; see the notes after them.", "structure": {"cell": {"a": 4.358}, "sites": [["Co", "4a", 0, 0, 0], ["O", "4b", 0.5, 0.5, 0.5]], "relaxed_in": "vdW-DF2", "starting_structure": "a measured one from the Crystallography Open Database", "before_relaxation": {"space_group": "Fm-3m", "cell": {"a": 4.263}, "sites": [["Co", "4a", 0, 0, 0], ["O", "4b", 0.5, 0.5, 0.5]]}}, "values": {"volume_Å3_per_atom": 10.35, "density_g_per_cm3": 6.01, "formation_energy_eV_per_atom": -0.92, "band_gap_eV": 0.19, "least_direct_gap_eV": 0.6, "magnetic_order": "antiferromagnetic", "net_spin_moment_μB_per_formula_unit": 0.0, "largest_atomic_spin_moment_μB": 2.39}, "measured": ["Measured at an unlisted temperature: a = 4.263 Å (Sasaki et al., Proceedings of the Japan Academy Series B, 1979; COD 1533087). The relaxed volume is 6.8% larger."], "notes_on_the_results": {"notes": ["Relaxed CoO: space group Fm-3m, 2 atoms in the primitive cell, 10.35 Å³ per atom, 6.01 g/cm³", "Neighbours: Co has 6 O at 2.18 Å [CoO₆ octahedron]. O has 6 Co at 2.18 Å. The shortest Co–Co distance is 3.08 Å.", "Formation energy: −0.920 eV per atom, from ferromagnetic hcp Co (space group P6_3/mmc) and O₂ molecules.", "Magnetism: antiferromagnetic, with no net moment. Spins are opposed in half of the Co–Co pairs at 3.08 Å and in all at 4.36 Å. The spins form alternating (111) layers, 2.5 Å apart. The pairs that O bridges at over 140° are Co–O–Co at 4.36 Å (180°), all opposed. The moments within atomic spheres, whose radii are about 0.4 of each atom's shortest bond and so grow with it, are Co ±2.39 μB.", "This is the lowest state found from 15 collinear starts. On the structure to which parallel spins first relaxed, rougher runs with fewer k-points give the states these energies in meV per Co, by the share of Co–Co pairs that are opposed: this order (half at 3.07 Å and all at 4.34 Å), −210; 1/4 at 3.07 Å and half at 4.34 Å, −146; 1/3 at 3.07 Å and 1/3 at 4.34 Å, −32; 2/3 at 3.07 Å and 1/3 at 4.34 Å, −25; parallel, 0. With each relaxed and with the full k-points, this state lies 184 meV per Co below parallel spins. The list leaves out further states, from +1.7 up.", "The starting symmetry leaves electrons in a partly filled degenerate level, which this order's lower symmetry splits. Parallel spins weren't found with it split alike, so the difference between the two isn't a coupling of spins alone, and isn't counted as one.", "Band gap (vdW-DF2): 0.19 eV, indirect. The least direct gap is 0.60 eV. That is in the zone of the magnetic cell, which is twice as large as the crystal's primitive cell and folds its bands."]}, "run_times": {"this_calculation": ["VASP, vdW-DF2 single point, 22 runs: from 13 s (2 atoms, 9×9×9 k-mesh, light settings) to 13 min (4 atoms, 256 k-points, spin-polarised, light settings) on 16 vCPUs, summing to 43 min.", "The learned potential PET-OMat, finite-difference Hessian to precondition DFT's relaxation, 5 runs: from 7 s to 9 s (both of those: 2 atoms) on 4 vCPUs (AMD EPYC), summing to 38 s.", "VASP, vdW-DF2 relaxation, 5 runs (spin-polarised): from 47 s (2 atoms, 13×13×13 k-mesh, 2 steps) to 5.0 min (2 atoms, 13×13×13 k-mesh, 6 steps) on 16 vCPUs (AMD EPYC), summing to 13 min.", "VASP, vdW-DF2 single point with band energies (4 atoms, 500 k-points, bands at 327 k-points, spin-polarised): 5.4 min on 16 vCPUs (AMD EPYC).", "Together these used 16 vCPU-hours."]}}